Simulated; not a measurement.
{"what": "The least recoil energy that knocks H off a surface, as in sputtering and in the ion step of plasma atomic layer etching", "surface": "bare α-quartz SiO₂(0001), closed by siloxane bridges, then modified (added HCl: 5 in the cell, or 3.5 per nm²)", "kick": "It's given to the H atom, along the outward normal.", "series": "Other records change the material, its ending, the modifier, its coverage, the kicked atoms or the angle.", "method": "Born–Oppenheimer molecular dynamics in plane-wave PAW DFT, with r²SCAN in VASP, a cutoff of 400 eV and no dipole correction. It has Γ alone, Gaussian smearing of 0.08 eV, whose free energy it follows, and the PAW files Cl, H, O and Si.", "search": "The kicked atoms are given one common velocity, and the rest start still, at 0 K. Velocity Verlet moves them on VASP's forces, with no thermostat and a time step that keeps each move under about 0.1 Å. As bonds stretch, the electrons are solved again from spin-polarised starts, and a lower state is taken. A trial near the threshold then goes back to about where that state became the lower. The energy that it still gains is added to the outward motion of the kicked atoms and their ligands. A trial ends once the leading atom has turned back, or has come clear, with whatever it carries, by 2.5 Å more than the covalent radii's sum and at least 4 Å, or by 0.8 Å less once it's over the whole slab and pulled by under 0.2 eV/Å. One that does neither in 1.6 ps or 700 steps, or that nears the slab's next image, counts as not leaving. One that is clear counts as leaving if it has energy to spare. That is its kinetic energy along the normal, less the binding that remains and the numerical drift of the total energy, of which a hot molecule, or one with atoms that weren't kicked, is charged only its rise's share. The binding comes from the slab and the fragment calculated apart, each neutral and as it stands. Kicks are tried until one that takes it off and one that doesn't lie within 6%. That assumes that a stronger kick never does less, which can fail where the atom runs into others or can take them with it. Where that seemed likely, a weaker kick was tried too.", "limits": "This is one site and one direction, and counts only the first flight. What leaves is taken to be neutral, and the electrons stay in their lowest state that was found. Their total spin is free to change, which a real flight may be too quick for, and would then cost more. There are no vibrations, which would spread the threshold, and no spin–orbit coupling, which would lower it for a heavy open-shell atom. It isn't the ion energy at which sputtering begins, since an ion passes on only part of its energy, and that has to be turned outwards.", "check_against_measurements": "Three thresholds in r²SCAN were checked against electron-beam damage. A threshold's largest part is the energy to free an atom, which was checked by 24 elements' cohesive energies, without zero-point or spin–orbit terms. In r²SCAN those are a mean of 0.36 eV (6%) off, and the differences between elements 0.51 eV (25%), of which 94% have the right sign. The three thresholds meet the marks that were set beforehand, and those differences miss theirs, of 20%. Neither check has a surface of this sort, so it's unchecked.", "slab": "Cl₅H₁₉O₇₇Si₃₅, over 144 Å². The slab was cut from the bulk crystal, with five planes of Si. Its lowest layers are held at the bulk's places, and their cut bonds are capped with OH. Its top was annealed with the learned potential PET-MAD-S 1.6, and r²SCAN+rVV10 then chose among several forms. Of the surface before its modification: Its highest filled level lies at its back. The modified layer is the lowest, in r²SCAN+rVV10 in our DFT code, of those that learned potentials proposed after 6,075 trial structures. A plasma leaves a layer that is less ordered, and often thicker. Its lattice is r²SCAN+rVV10's, from our DFT code. Its free atoms were relaxed in r²SCAN in VASP, to a largest force of 0.03 eV/Å.", "threshold_in_r²SCAN": {"eV": 5.75, "between_eV": [5.598, 5.906], "found": "as the middle of those two kicks, to within 2.7%", "the_H_leaves_just_above_it_as": "H", "ratio_to_the_frozen_removal_energy": 1.06}, "the_kicked_atoms": {"about": "In r²SCAN, before the kick. Bonds are judged by distance, up to 1.25 times the covalent radii's sum, but none is counted between a compound's cations, and only one for an H on a non-metal. Bader's charges scatter by about 0.1 e between like atoms.", "kicked_mass_Da": 1.0, "depth_of_the_H_under_the_highest_atom_Å": 0.0, "bonds_to_the_rest_Å": {"H–O": [0.96]}, "Bader_charges_e": {"the_kicked_H": 0.68, "mean_of_the_atoms_that_hold_it": {"O": -1.47}}, "the_slab's_gap_on_these_k_points_eV": 6.43}, "frozen_removal_energy": {"about": "The energy to take the kicked atoms far away with every atom frozen, theirs and the slab's, as single points on the r²SCAN structure. The slab and the free atoms are each neutral, and each the lowest that a few starting spins led to. The other methods start from r²SCAN's electronic states, and only rVV10 has long-range dispersion. Nothing relaxes, so it's more than a desorption energy.", "eV": {"r²SCAN": 5.45, "r²SCAN+rVV10": 5.47, "PBEsol": 5.72, "RPBE": 5.27, "HSE06": 5.48}, "the_methods": "agree that it costs energy", "spread_eV": 0.45, "spread_%_of_r²SCAN's": 8.2, "moments_in_r²SCAN_μB": {"free H": 1, "the slab that is left": 1.0}}, "trials_in_r²SCAN": [{"kick_eV": 5.598, "outcome": "the H turned back", "after_fs": 26, "steps_calculated": 34, "highest_rise_Å": 1.5, "gained_by_changes_of_spin_state_eV": 0.01, "drift_of_the_total_energy_%_of_the_kick": 0.5}, {"kick_eV": 5.906, "outcome": "H leaves", "after_fs": 24, "steps_calculated": 39, "highest_rise_Å": 2.6, "kinetic_energy_along_the_normal_eV": 0.25, "binding_that_remains_eV": 0.01, "spare_eV": 0.23, "gained_by_changes_of_spin_state_eV": 0.02, "drift_of_the_total_energy_%_of_the_kick": 0.3}, {"kick_eV": 7.933, "outcome": "H leaves", "after_fs": 10, "steps_calculated": 33, "highest_rise_Å": 2.54, "kinetic_energy_along_the_normal_eV": 2.34, "binding_that_remains_eV": 0.01, "spare_eV": 2.3, "gained_by_changes_of_spin_state_eV": 0.04, "drift_of_the_total_energy_%_of_the_kick": 0.3}], "the_slowest_flight_that_left": {"about": "In r²SCAN, after the kick of 5.906 eV. The rise, the kinetic energy and the pull are along the normal, for the centre of mass of the kicked atoms with any ligands that hung on them, less any that have broken away. Their moment is that within the PAW spheres, which hold only part of it.", "columns": ["fs", "rise_Å", "kinetic_energy_eV", "the_cell's_potential_energy_eV", "pull_back_eV_per_Å", "moment_μB"], "rows": [[1.73, 0.53, 3.54, 2.31, 6.06, 0.0], [4.29, 1.03, 1.07, 4.57, 2.91, 0.24], [9.49, 1.55, 0.32, 5.34, 0.42, 0.35], [16.7, 2.07, 0.25, 5.51, 0.0, 0.38], [23.25, 2.52, 0.25, 5.5, 0.01, 0.38]], "hardest_pull_eV_per_Å": 6.08, "at_a_rise_of_Å": 0.44, "as_H_comes_clear": {"angle_from_the_normal_deg": 32, "kinetic_energy_of_its_sideways_motion_eV": 0.1, "kinetic_energy_of_the_slab_eV": 0.08, "largest_move_of_an_atom_of_the_slab_Å": 0.16}}, "least_energy_of_a_particle_that_could_give_the_kick": {"about": "By the kinematics of one elastic head-on collision, from the r²SCAN threshold. They hold only for one direct hit from behind the atom, as by an electron that has crossed a thin foil, and aren't thresholds for a plasma's ions.", "an_ion_eV": {"He": 8.95, "Ne": 31.7, "Ar": 59.9, "Kr": 122.0, "Xe": 190.0}, "an_electron_keV": 2.64}, "tests_of_the_method": {"The frozen removal energy in r²SCAN on a shifted 2×2 mesh": {"eV": 5.45, "difference_eV": 0.0, "difference_%": 0.0}}, "structure": {"about": "In Å, with atoms counted from 0.", "cell": [[12.878, 0.0, 0.0], [-6.439, 11.153, 0.0], [0.0, 0.0, 24.5]], "symbols": ["Si", "Si", "Si", "Si", "Si", "Si", "Si", "O", "O", "O", "O", "O", "O", "O", "O", "O", "O", "O", "O", "O", "O", "Si", "Si", "Si", "Si", "Si", "Si", "Si", "O", "O", "O", "O", "O", "O", "O", "O", "O", "O", "O", "O", "O", "O", "H", "H", "H", "H", "H", "H", "H", "H", "H", "H", "H", "H", "H", "H", "O", "O", "Si", "O", "O", "Si", "O", "O", "Si", "O", "O", "O", "Si", "O", "O", "Si", "O", "O", "Si", "O", "O", "O", "Si", "O", "O", "Si", "O", "O", "Si", "O", "O", "O", "Si", "O", "O", "Si", "O", "O", "Si", "O", "O", "O", "Si", "O", "O", "Si", "O", "O", "Si", "O", "O", "O", "Si", "O", "O", "Si", "O", "O", "Si", "O", "Cl", "O", "O", "Si", "O", "O", "Si", "O", "O", "Si", "O", "H", "H", "H", "Cl", "H", "Cl", "Cl", "Cl", "H"], "positions": [[-0.493, 2.562, 3.098], [-1.413, 7.342, 3.098], [4.106, 0.968, 3.098], [3.186, 5.748, 3.098], [2.267, 10.528, 3.098], [7.786, 4.155, 3.098], [6.866, 8.935, 3.098], [0.478, 3.7, 3.697], [-0.442, 8.48, 3.697], [5.077, 2.107, 3.697], [4.157, 6.887, 3.697], [9.677, 0.514, 3.697], [8.757, 5.293, 3.697], [-5.042, 10.073, 3.697], [-2.709, 11.097, 4.291], [2.81, 4.724, 4.291], [1.891, 9.504, 4.291], [7.41, 3.131, 4.291], [6.49, 7.911, 4.291], [-0.869, 1.538, 4.291], [-1.789, 6.317, 4.291], [-3.974, 10.299, 4.89], [1.545, 3.926, 4.89], [0.625, 8.706, 4.89], [6.144, 2.333, 4.89], [5.224, 7.113, 4.89], [10.744, 0.739, 4.89], [-3.054, 5.519, 4.89], [0.299, 1.628, 2.0], [-0.621, 6.408, 2.0], [4.898, 0.035, 2.0], [3.978, 4.815, 2.0], [3.058, 9.595, 2.0], [8.578, 3.222, 2.0], [7.658, 8.001, 2.0], [-1.658, 3.46, 2.441], [-2.578, 8.24, 2.441], [2.942, 1.867, 2.441], [2.022, 6.647, 2.441], [7.541, 0.274, 2.441], [6.621, 5.054, 2.441], [5.701, 9.833, 2.441], [0.004, 0.703, 2.009], [-0.916, 5.483, 2.009], [-1.836, 10.263, 2.009], [3.683, 3.89, 2.009], [2.764, 8.669, 2.009], [8.283, 2.296, 2.009], [7.363, 7.076, 2.009], [10.314, 3.192, 2.192], [-3.484, 7.972, 2.192], [2.035, 1.599, 2.192], [1.115, 6.379, 2.192], [6.634, 0.006, 2.192], [5.714, 4.786, 2.192], [4.794, 9.565, 2.192], [2.06, 2.534, 5.561], [-4.605, 11.124, 6.113], [1.815, 1.454, 6.751], [0.356, 1.63, 7.388], [2.898, 1.578, 7.954], [-0.413, 2.285, 8.639], [0.539, 3.358, 9.388], [3.746, -0.408, 9.663], [2.553, -1.367, 10.193], [2.496, 2.344, 10.794], [1.123, 7.295, 5.485], [-5.584, 15.911, 6.081], [0.822, 6.248, 6.677], [-0.646, 6.466, 7.296], [1.9, 6.45, 7.847], [-1.372, 7.356, 8.417], [-0.402, 8.492, 9.016], [2.748, 4.814, 9.769], [1.747, 3.712, 10.388], [1.303, 7.198, 10.693], [6.617, 0.923, 5.502], [-0.062, 9.539, 6.085], [6.319, -0.126, 6.694], [4.876, 0.094, 7.351], [7.426, 0.087, 7.847], [4.141, 0.776, 8.619], [5.137, 1.828, 9.349], [8.229, -1.606, 9.764], [7.049, -2.565, 10.277], [7.085, 0.979, 10.868], [5.684, 5.696, 5.481], [-0.981, 14.356, 6.102], [5.433, 4.704, 6.732], [4.076, 5.069, 7.536], [6.615, 4.947, 7.785], [3.188, 5.888, 8.63], [3.914, 7.17, 9.303], [7.303, 3.382, 9.76], [6.3, 2.288, 10.366], [4.812, 7.548, 11.786], [4.728, 10.462, 5.468], [-1.933, 19.09, 6.083], [4.439, 9.431, 6.671], [3.007, 9.655, 7.379], [5.611, 9.673, 7.748], [2.227, 10.494, 8.531], [3.221, 11.593, 9.171], [6.341, 7.908, 9.578], [4.874, 8.071, 10.264], [4.65, 9.699, 10.327], [10.361, 4.153, 5.591], [3.627, 12.778, 6.091], [10.108, 3.091, 6.804], [8.753, 3.509, 7.579], [11.227, 3.084, 7.981], [7.861, 4.38, 8.613], [8.585, 5.649, 9.306], [12.064, 1.107, 9.696], [10.868, 0.147, 10.211], [9.374, 5.983, 11.764], [10.32, 0.803, 12.064], [9.389, 8.86, 5.41], [2.658, 17.504, 6.065], [9.092, 7.852, 6.625], [7.654, 8.114, 7.29], [10.247, 8.079, 7.721], [6.862, 8.923, 8.429], [7.791, 10.039, 9.134], [11.012, 6.42, 9.645], [9.513, 6.569, 10.269], [9.243, 8.185, 10.271], [9.567, 6.557, 12.51], [4.442, 6.679, 11.965], [7.932, 1.052, 11.329], [0.922, 4.49, 12.111], [0.884, 6.556, 11.283], [2.032, -0.791, 12.062], [6.033, -1.859, 11.89], [5.38, 3.195, 11.977], [3.273, 2.399, 11.37]], "held_atoms": [0, 1, 2, 3, 4, 5, 6, 7, 8, 9, 10, 11, 12, 13, 14, 15, 16, 17, 18, 19, 20, 21, 22, 23, 24, 25, 26, 27, 28, 29, 30, 31, 32, 33, 34, 35, 36, 37, 38, 39, 40, 41, 42, 43, 44, 45, 46, 47, 48, 49, 50, 51, 52, 53, 54, 55], "kicked_atoms": [127], "direction_of_the_kick": [0, 0, 1], "moves_of_over_0.2_Å_by_the_end_of_the_trial_at_5.906_eV": {"H 127": [-0.38, -1.08, 2.6]}}, "run_times": ["r²SCAN relaxation in VASP (136 atoms): 1,347 s on 32 vCPUs (Intel Xeon).", "single point in VASP (r²SCAN), 6 runs (135 to 136 atoms): 107 to 702 s each on 32 vCPUs (AMD EPYC, Intel Xeon).", "single points of a free atom or molecule in VASP, in several spin states (r²SCAN) (1 atoms): 19 s on 16 vCPUs (Intel Xeon).", "a leg of a r²SCAN trajectory in VASP, 3 runs (136 atoms): 2,369 to 3,391 s each on 32 vCPUs (AMD EPYC, Intel Xeon).", "single points in VASP (r²SCAN, r²SCAN+rVV10, PBEsol, RPBE), 2 runs (135 to 136 atoms): 161 to 245 s each on 32 vCPUs (AMD EPYC).", "single points of a free atom or molecule in VASP, in several spin states (r²SCAN, r²SCAN+rVV10, PBEsol, RPBE) (1 atoms): 44 s on 16 vCPUs (Intel Xeon).", "r²SCAN single point in VASP, with Bader's charges by critic2 (136 atoms): 208 s on 32 vCPUs (AMD EPYC).", "single points in VASP (r²SCAN, HSE06), 2 runs (135 to 136 atoms): 821 to 1,545 s each on 32 vCPUs (AMD EPYC).", "single points of a free atom or molecule in VASP, in several spin states (r²SCAN, HSE06) (1 atoms): 64 s on 16 vCPUs (AMD EPYC)."]}